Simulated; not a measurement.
{"formula": "ScRuPdAl", "space_group": "F-43m", "property": "plasma frequency and Fermi velocity", "method": {"name": "r²SCAN", "program": "The DFT code and BoltzTraP2 26.3.1", "known_error": "In our tests on 28 metals, its plasma frequencies missed the measured ones by 13% in the median and were mostly too high, most of all in the magnets Fe and FeSn, at 1.7 and 2.6 times the measured."}, "notes": ["BoltzTraP2 interpolated the bands from 120 irreducible k-points. The sums over the Fermi surface are at 300 K, without spin–orbit coupling. The plasma frequency is Drude's, unscreened. All electrons are taken to have one mean free path λ, which isn't calculated. Correlations that make electrons heavier are left out."], "structure": {"cell": {"a": 6.231}, "sites": [["Sc", "4a", 0, 0, 0], ["Ru", "4c", 0.25, 0.25, 0.25], ["Pd", "4d", 0.75, 0.75, 0.75], ["Al", "4b", 0.5, 0.5, 0.5]], "relaxed_in": "r²SCAN", "starting_structure": "a calculated one from the Alexandria database"}, "values": {"plasma_frequency_eV": 2.77, "rms_fermi_velocity_1e5_m_per_s": 4.9, "resistivity_times_mean_free_path_1e-16_ohm_m2": 35.1}, "ground_state": {"method": "r²SCAN", "program": "dft", "energy_above_hull_meV_per_atom": 48, "magnetic_order": "none"}, "notes_on_the_results": {"notes": ["On their own k-mesh, these sums have 0.18 states per eV and atom at the Fermi level.", "The remaining notes are on the crystal's structure and ground state.", "The crystal lies 48 meV per atom above another structure of this formula, one from our own calculations in space group P4/nmm."]}, "run_times": {"this_property": ["r²SCAN single point with band energies, 3 runs (4 atoms, 9×9×9 k-mesh): from 8 s (bands at 56 k-points) to 14 s (bands at 320 k-points) on 4 vCPUs (AMD EPYC), summing to 32 s.", "BoltzTraP2, band interpolation and Boltzmann transport, 2 runs (4 atoms, 5 bands): 9 s (56 irreducible k-points) and 10 s (120 irreducible k-points) on 4 vCPUs (AMD EPYC).", "Together these used 3.4 vCPU-minutes."]}}